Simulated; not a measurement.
{"material": "amorphous SiO₂/largely crystalline HfO₂ with an oxide layer of 50% La and 50% Nb, at 10.9×10¹⁴ cations/cm²", "family": "thinner and thicker dipole layers between amorphous silica and largely crystalline hafnia", "design": {"dopant": "La", "codopant": "Nb", "share": 50, "cations": 12}, "added_cations_1e14_per_cm2": {"La": 5.44, "Nb": 5.44}, "method": "Learned potentials made this structure. NEP89 quenched the two films, and PET-MAD relaxed them, and then, with every mass set to 25 u, melted the middle of the stack at 5000 K, held it at 3200 K for 4.5 ps, cooled it to 1400 K in 9 ps and then to 100 K, and relaxed it. r²SCAN at 500 eV (PAW, Γ point, dipole correction) then relaxed it for up to 12 steps, towards 0.12 eV/Å. Atoms tagged 0 stayed where the potentials put them, and those tagged 2 moved as one body. The undoped stacks' and crystalline oxides' values were calculated beforehand in the DFT code, with the same PAW files. A threshold shift is the vacuum step of a blank, which is the same stack with a layer of HfO₂, less this stack's. The blank's layer has as many cations as this one. What HSE06 adds to the blank is taken from a blank with eight. No cell was tested for whether bonds still join the silica to the hafnia.", "check_against_measurements": "At this dose the method failed its check. With La, Al and Y, mean shifts from the blank were 0.37 V off, where predicting no shift gives 0.29, though the three came out in the measured order. From the stack with no layer, which wasn't the check's zero, they were 0.20 V off. The measured values were interpolated or scaled from other doses, and the other elements and quantities are unchecked at this one. Measured with La alone, in other stacks: −55 mV for each 10¹⁴/cm² (Suarez-Segovia et al., IEEE Electron Device Letters), and −0.35 V from a cap of unknown dose (Sato et al., VLSI Symposium 2008). No measured shift was compared for Nb.", "limits": "There is no silicon channel, gate metal or fixed charge, and the layer was put at the interface by hand. The potentials have no explicit long-range electrostatics. PET-MAD's energies favour large dipoles more than r²SCAN's do, so it probably exaggerates differences between layers. The slab's free faces can set its gap. The melt's height is fixed by an assumed volume for each oxide, which the added thickness mostly repeats.", "note": "This is one small glass. Its step scatters from glass to glass by 0.6 to 1.2 V, depending on the layer, so only the mean of many is a prediction. A state's shares are as the DFT code divides it among the atoms, and another division would give other shares.", "zero_of_the_shifts": "The blank only adds HfO₂ to HfO₂, which should shift nothing, yet its vacuum step lies 0.41 ± 0.05 V from that of the stack with no layer, for an unknown cause. So the zero of these shifts is unsure by about that much, and those from the blank were mostly more negative than the measured ones.", "threshold_shift_of_all_cells_V": {"mean": -0.447, "standard_error": 0.075, "cells": 128, "mean_from_the_stack_with_no_layer": -0.037}, "r2SCAN": {"vacuum_step_hafnia_less_silica_eV": -0.98, "slab_gap_eV": 3.543, "highest_filled_state_shares": {"Si": 0.04, "O": 0.95, "Hf": 0.0, "La": 0.01, "Nb": 0.0}, "lowest_empty_state_shares": {"Si": 0.0, "O": 0.31, "Hf": 0.03, "La": 0.03, "Nb": 0.63}, "threshold_shift_V": -0.74, "largest_force_left_eV_per_angstrom": 0.085, "dopants": {"La": {"effective_coordination_number": 5.44, "oxygen_bond_angstrom": 2.438, "share_of_its_oxygens_on_Si": 0.31, "share_of_its_oxygens_on_Hf": 0.31}, "Nb": {"effective_coordination_number": 4.55, "oxygen_bond_angstrom": 1.915, "share_of_its_oxygens_on_Si": 0.15, "share_of_its_oxygens_on_Hf": 0.44}}, "Si_O_Si_bridges": 43, "oxygens_on_one_Si": 10, "O_O_bonds": 0}, "structure_from_the_learned_potentials": {"cell_angstrom": [10.5, 10.5, 32.0], "elements": "Si O O Si Si O O O O Si O O O Si O Si O Si O O O O Si O Si Si Si Si O O Si O O O Si Si Si Si O O O O Si O O O Si O O O O O O O O Si O O O O O O O O O Si O Si O Si O Si O O O Hf O O Hf O Hf Hf Hf O O Hf Hf O Hf O O O Hf O Hf O O O O O Hf Hf O O Hf O Hf O O O O O O Hf Hf O O Hf O O O O O Hf O Hf O O O Hf O Hf O O O Hf Hf O O Hf O O O O La Nb O O O O O La O O O La Nb O Nb La Nb O O O O O O La O O La O Nb O O O Nb O O O", "tags": "011110101110101011011100011100110011010010000101001111111101111000100001212211212121211222211211112122212211112111122122121122222212211212112121111111111111111111111111111111111111", "positions_angstrom": [[6.169, 8.598, 8.822], [0.673, 0.157, 11.82], [9.66, 3.156, 10.048], [9.9, 10.016, 11.164], [5.028, 1.243, 13.913], [3.147, 6.063, 7.063], [5.427, 6.18, 11.736], [7.966, 6.501, 6.319], [5.309, 8.249, 10.188], [7.996, 7.979, 12.369], [5.077, 2.563, 14.972], [3.481, 0.656, 8.482], [5.537, 5.453, 15.948], [1.668, 5.991, 7.753], [6.418, 8.456, 12.598], [1.436, 3.488, 6.454], [1.662, 9.217, 13.795], [0.474, 9.389, 14.967], [7.749, 8.847, 9.013], [10.404, 5.706, 13.837], [5.127, 1.128, 10.501], [1.564, 7.444, 11.786], [9.06, 3.06, 6.799], [9.16, 4.525, 7.444], [2.323, 1.757, 8.67], [10.058, 3.978, 11.392], [4.348, 5.01, 11.974], [1.663, 6.176, 10.766], [2.502, 4.258, 5.441], [5.231, 5.897, 5.663], [8.866, 7.893, 9.673], [8.747, 4.54, 12.225], [0.892, 1.212, 9.192], [1.892, 6.64, 9.233], [5.211, 7.776, 11.716], [8.82, 5.354, 13.63], [6.396, 6.218, 6.807], [2.338, 7.908, 13.116], [6.425, 4.864, 7.744], [9.197, 1.808, 7.833], [1.483, 7.787, 17.907], [5.918, 7.503, 7.662], [6.14, 3.351, 7.167], [2.119, 2.193, 7.118], [5.834, 2.175, 8.236], [2.94, 2.532, 10.058], [3.899, 4.96, 6.09], [2.974, 5.354, 11.227], [10.445, 3.09, 5.859], [4.702, 3.563, 6.418], [2.191, 6.816, 14.351], [3.908, 8.113, 12.677], [0.34, 5.301, 10.854], [6.578, 1.098, 13.56], [3.881, 1.687, 12.686], [4.16, 2.247, 11.142], [1.308, 10.091, 16.166], [9.104, 0.622, 10.251], [7.493, 2.953, 6.284], [0.724, 5.507, 16.293], [8.158, 7.199, 10.97], [10.143, 8.753, 10.126], [1.444, 2.793, 17.959], [9.209, 6.753, 8.65], [0.376, 6.528, 6.832], [5.028, 0.92, 8.901], [8.886, 9.316, 12.302], [9.854, 1.72, 9.315], [5.696, 10.062, 8.401], [9.309, 6.097, 7.202], [1.32, 4.409, 7.813], [0.711, 6.468, 14.995], [7.397, 10.16, 24.742], [5.607, 1.246, 19.085], [2.144, 2.425, 26.507], [5.648, 3.796, 25.032], [5.634, 8.806, 22.932], [10.366, 2.634, 15.554], [3.899, 6.38, 26.135], [2.181, 8.88, 22.851], [2.147, 3.795, 25.034], [5.611, 10.382, 20.652], [9.147, 9.046, 25.035], [9.927, 0.004, 14.546], [5.65, 5.235, 26.558], [7.442, 2.156, 22.46], [0.582, 7.564, 22.5], [7.396, 7.634, 24.55], [0.399, 6.382, 26.135], [0.394, 7.634, 24.55], [9.147, 7.676, 26.508], [9.265, 8.582, 19.126], [2.213, 10.179, 21.095], [5.649, 10.485, 26.557], [1.931, 4.814, 21.28], [3.348, 4.481, 17.006], [8.782, 3.518, 18.962], [9.124, 3.549, 22.807], [2.144, 7.675, 26.51], [2.113, 1.064, 22.635], [2.146, 9.046, 25.036], [7.399, 6.381, 26.134], [3.892, 7.634, 24.551], [9.09, 0.928, 22.499], [0.397, 1.132, 26.132], [0.397, 10.159, 24.744], [0.303, 2.072, 22.407], [7.365, 9.22, 21.106], [7.431, 7.469, 17.015], [0.888, 8.456, 20.678], [0.393, 2.383, 24.548], [5.864, 4.048, 18.988], [10.495, 6.027, 21.357], [9.104, 4.622, 20.639], [7.302, 7.672, 22.408], [9.147, 10.484, 26.558], [3.891, 2.383, 24.549], [5.717, 4.931, 21.226], [0.399, 4.91, 24.745], [2.148, 10.484, 26.559], [0.414, 3.484, 20.901], [5.645, 2.426, 26.503], [2.33, 6.348, 22.496], [4.05, 7.562, 22.325], [2.15, 5.233, 26.559], [3.898, 1.132, 26.133], [9.144, 2.426, 26.504], [3.898, 4.91, 24.744], [5.645, 7.676, 26.506], [9.148, 3.797, 25.032], [7.29, 3.545, 20.958], [7.398, 1.133, 26.131], [3.897, 10.159, 24.745], [0.392, 0.63, 20.772], [3.696, 1.108, 20.733], [5.647, 9.047, 25.034], [3.853, 2.273, 22.431], [7.393, 2.386, 24.547], [5.577, 3.598, 22.865], [9.047, 10.32, 20.454], [9.148, 5.235, 26.558], [7.602, 6.062, 21.121], [7.398, 4.912, 24.742], [4.016, 9.053, 20.906], [1.327, 1.476, 13.514], [0.342, 7.217, 19.208], [4.441, 10.397, 14.558], [4.427, 6.39, 20.5], [7.533, 1.191, 20.584], [8.217, 4.555, 14.88], [7.223, 10.006, 16.233], [8.145, 1.54, 15.206], [10.476, 7.889, 15.339], [6.111, 9.165, 18.846], [8.463, 0.38, 18.547], [3.668, 6.543, 18.284], [7.115, 2.501, 18.963], [3.677, 0.983, 16.972], [7.654, 9.147, 17.912], [5.73, 8.612, 15.176], [4.308, 4.231, 15.32], [1.828, 5.81, 19.491], [4.031, 8.466, 16.838], [5.64, 6.314, 22.705], [7.203, 2.664, 17.094], [8.147, 6.884, 13.558], [4.092, 4.913, 13.566], [3.658, 2.516, 18.735], [3.75, 3.801, 20.945], [9.528, 5.896, 18.879], [7.795, 5.142, 17.089], [5.639, 1.08, 22.361], [1.192, 3.589, 16.366], [0.447, 3.102, 12.377], [4.935, 3.644, 11.375], [2.107, 3.559, 22.931], [2.847, 9.925, 17.248], [9.224, 8.381, 22.817], [2.438, 3.216, 15.002], [2.408, 10.189, 18.988]]}, "structure_after_r2SCAN": {"cell_angstrom": [10.5, 10.5, 32.0], "elements": "Si O O Si Si O O O O Si O O O Si O Si O Si O O O O Si O Si Si Si Si O O Si O O O Si Si Si Si O O O O Si O O O Si O O O O O O O O Si O O O O O O O O O Si O Si O Si O Si O O O Hf O O Hf O Hf Hf Hf O O Hf Hf O Hf O O O Hf O Hf O O O O O Hf Hf O O Hf O Hf O O O O O O Hf Hf O O Hf O O O O O Hf O Hf O O O Hf O Hf O O O Hf Hf O O Hf O O O O La Nb O O O O O La O O O La Nb O Nb La Nb O O O O O O La O O La O Nb O O O Nb O O O", "tags": "011110101110101011011100011100110011010010000101001111111101111000100001212211212121211222211211112122212211112111122122121122222212211212112121111111111111111111111111111111111111", "positions_angstrom": [[6.169, 8.598, 8.822], [0.736, 0.143, 11.774], [9.666, 3.177, 10.012], [9.942, 10.014, 11.15], [5.223, 1.354, 13.804], [3.147, 6.063, 7.063], [5.444, 6.242, 11.698], [7.966, 6.501, 6.319], [5.305, 8.294, 10.178], [8.027, 7.984, 12.349], [5.238, 2.586, 14.985], [3.481, 0.656, 8.482], [5.48, 5.583, 16.014], [1.668, 5.991, 7.753], [6.463, 8.489, 12.573], [1.436, 3.488, 6.454], [1.751, 9.301, 13.788], [0.529, 9.473, 14.925], [7.749, 8.847, 9.013], [10.426, 5.745, 13.803], [5.14, 1.156, 10.491], [1.556, 7.528, 11.757], [9.06, 3.06, 6.799], [9.16, 4.525, 7.444], [2.323, 1.757, 8.67], [10.071, 4.007, 11.35], [4.381, 5.063, 11.944], [1.656, 6.224, 10.781], [2.502, 4.258, 5.441], [5.231, 5.897, 5.663], [8.877, 7.903, 9.662], [8.769, 4.53, 12.219], [0.892, 1.212, 9.192], [1.892, 6.64, 9.233], [5.235, 7.834, 11.706], [8.847, 5.369, 13.607], [6.396, 6.218, 6.807], [2.37, 7.986, 13.07], [6.425, 4.864, 7.744], [9.197, 1.808, 7.833], [1.695, 7.953, 17.81], [5.918, 7.503, 7.662], [6.14, 3.351, 7.167], [2.119, 2.193, 7.118], [5.834, 2.175, 8.236], [2.952, 2.553, 10.036], [3.899, 4.96, 6.09], [2.952, 5.409, 11.302], [10.445, 3.09, 5.859], [4.702, 3.563, 6.418], [2.223, 6.867, 14.277], [3.928, 8.188, 12.623], [0.323, 5.36, 10.845], [6.749, 1.408, 13.358], [3.988, 1.808, 12.67], [4.206, 2.316, 11.1], [1.34, 10.11, 16.17], [9.119, 0.631, 10.27], [7.493, 2.953, 6.284], [0.804, 5.589, 16.24], [8.183, 7.2, 10.958], [10.157, 8.771, 10.085], [1.418, 2.749, 17.797], [9.209, 6.753, 8.65], [0.376, 6.528, 6.832], [5.028, 0.92, 8.901], [8.952, 9.297, 12.3], [9.854, 1.72, 9.315], [5.696, 10.062, 8.401], [9.309, 6.097, 7.202], [1.32, 4.409, 7.813], [0.749, 6.538, 14.93], [7.67, 10.321, 24.643], [5.789, 1.532, 19.063], [2.416, 2.585, 26.408], [5.92, 3.956, 24.933], [5.902, 8.979, 22.827], [10.497, 2.769, 15.345], [4.172, 6.54, 26.036], [2.433, 9.019, 22.772], [2.42, 3.955, 24.935], [5.862, 10.54, 20.574], [9.419, 9.207, 24.936], [10.028, 0.12, 14.478], [5.923, 5.395, 26.459], [7.713, 2.294, 22.362], [0.841, 7.69, 22.406], [7.668, 7.795, 24.451], [0.672, 6.542, 26.036], [0.667, 7.794, 24.451], [9.42, 7.836, 26.409], [9.524, 8.736, 19.018], [2.457, 10.3, 21.069], [5.922, 10.645, 26.458], [2.244, 4.97, 21.161], [3.41, 4.367, 17.001], [9.035, 3.652, 18.896], [9.401, 3.714, 22.695], [2.417, 7.835, 26.411], [2.369, 1.219, 22.578], [2.419, 9.206, 24.937], [7.672, 6.541, 26.035], [4.165, 7.794, 24.452], [9.351, 1.091, 22.407], [0.67, 1.292, 26.033], [0.67, 10.319, 24.645], [0.577, 2.229, 22.31], [7.636, 9.385, 21.01], [7.517, 7.63, 16.986], [1.143, 8.585, 20.588], [0.666, 2.543, 24.449], [6.252, 4.468, 18.908], [10.762, 6.16, 21.267], [9.377, 4.752, 20.571], [7.574, 7.845, 22.311], [9.42, 10.645, 26.459], [4.163, 2.543, 24.45], [5.995, 5.104, 21.132], [0.672, 5.071, 24.646], [2.421, 10.644, 26.46], [0.717, 3.631, 20.798], [5.917, 2.586, 26.404], [2.589, 6.498, 22.402], [4.31, 7.705, 22.233], [2.423, 5.393, 26.46], [4.17, 1.292, 26.034], [9.417, 2.586, 26.405], [4.17, 5.07, 24.645], [5.918, 7.836, 26.407], [9.42, 3.957, 24.933], [7.535, 3.693, 20.883], [7.671, 1.293, 26.032], [4.169, 10.319, 24.646], [0.657, 0.775, 20.709], [3.948, 1.187, 20.707], [5.919, 9.207, 24.934], [4.12, 2.439, 22.33], [7.665, 2.546, 24.448], [5.812, 3.778, 22.765], [9.308, 10.472, 20.339], [9.421, 5.395, 26.459], [7.884, 6.207, 21.069], [7.671, 5.072, 24.643], [4.275, 9.183, 20.821], [1.42, 1.533, 13.428], [0.581, 7.356, 19.127], [4.771, 10.44, 14.392], [4.604, 6.484, 20.444], [7.8, 1.351, 20.463], [8.244, 4.593, 14.868], [7.436, 10.147, 16.116], [8.252, 1.77, 15.08], [10.504, 7.963, 15.25], [6.342, 9.459, 18.759], [8.736, 0.522, 18.428], [4.011, 6.432, 18.158], [7.304, 2.728, 18.909], [3.761, 0.852, 16.823], [7.877, 9.366, 17.809], [5.91, 8.64, 15.194], [4.408, 4.227, 15.301], [2.056, 5.929, 19.362], [4.183, 8.45, 16.809], [5.912, 6.493, 22.602], [7.38, 2.852, 17.052], [8.153, 6.89, 13.541], [4.251, 4.909, 13.544], [3.574, 2.32, 18.635], [3.994, 3.877, 20.771], [9.748, 6.054, 18.822], [7.956, 5.325, 17.109], [5.92, 1.257, 22.271], [1.298, 3.664, 16.264], [0.505, 3.131, 12.29], [4.952, 3.736, 11.242], [2.392, 3.727, 22.829], [2.893, 9.826, 17.221], [9.494, 8.535, 22.724], [2.579, 3.299, 14.904], [2.594, 10.393, 18.946]]}, "run_times": ["melt and quench of 2 cells with the learned potential PET-MAD, 64 runs (180 atoms): 2,250 to 5,180 s each on 4 vCPUs (AMD EPYC, Intel Xeon).", "r²SCAN relaxation, 128 runs (180 atoms): 137 to 967 s each on 16 vCPUs (AMD EPYC, Intel Xeon).", "HSE06 single point, 4 runs (180 atoms): 591 to 1,078 s each on 16 vCPUs (AMD EPYC, Intel Xeon)."]}